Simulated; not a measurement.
{"formula": "La2S3", "space_group": "Pnma", "property": "point defect", "of": {"defect": "O on S's site", "site": ["S", "4c", 0.0103, 0.25, 0.3903]}, "method": {"name": "HSE06 supercell at one k-point, with the atoms held where r²SCAN+rVV10 left them after a search in PBEsol, and corrected for its size", "program": "VASP 6.6.1, with our DFT code for the band gap and the permittivities, and pydefect 0.10.1 for the correction", "known_error": "This sort of defect wasn't checked systematically, but donors' levels deeper than 0.1 eV were 0.3 eV from measured ones on average, and anion vacancies' 0.5 eV; it binds localised holes less deeply than our study in r²SCAN, by up to 2 eV in the widest gaps."}, "notes": ["Charges from +2 to −2 were calculated, in a supercell of 80 atoms whose images lie 11.2 Å apart. There, at one mean-value k-point, away from Γ, VASP relaxed 19 defect structures with PBEsol, and then, with r²SCAN+rVV10, the best at each charge that the defect held. A relaxation stops, often at its first step in the second functional, once it is predicted to gain under 4 meV more in the first or 8 meV in the second, and that gain is counted. One that runs out of steps may have up to 50 meV left. The size correction (after Kumagai and Oba) uses a static permittivity of 18 to 20 by axis. Of three sites it is on the one that is lowest at a charge of 0, by 0.13 and 0.44 eV in PBEsol. Its other charges were started only there, and on another site its levels may differ.", "An electron that might trap itself beside it wasn't sought. Only the nearest neighbours are listed, so longer bonds may be left out.", "The remaining notes are on the crystal's structure and ground state.", "The gap in r²SCAN+rVV10 is typically 20 to 30% too narrow, by our tests."], "caution": "Some of these results are doubtful; see the notes after them.", "structure": {"cell": {"a": 7.587, "b": 4.15, "c": 15.844}, "sites": [["La", "4c", 0.145, 0.25, 0.2045], ["La", "4c", 0.2645, 0.25, 0.9558], ["S", "4c", 0.0103, 0.25, 0.3903], ["S", "4c", 0.1462, 0.25, 0.7802], ["S", "4c", 0.3714, 0.25, 0.567]], "relaxed_in": "r²SCAN+rVV10", "starting_structure": "a measured one from the Crystallography Open Database"}, "values": {"host_band_gap_eV": 1.73, "stable_charges": [1, 0], "transition_levels": [{"charges": "+1/0", "above_valence_band_eV": 0.18, "below_conduction_band_eV": 1.55}]}, "ground_state": {"method": "r²SCAN+rVV10", "program": "our DFT code", "energy_above_hull_meV_per_atom": 0, "magnetic_order": "none"}, "notes_on_the_results": {"notes": ["VASP then ran HSE06 on two of the defect's structures and on the perfect cell, with the atoms held. Those are the states that were stable in r²SCAN or might become so, and the hybrid hasn't tested any other charge. The valence-band top is the perfect cell's highest level, moved by r²SCAN's step from its k-point to the true top, and the gap of 1.7 eV is HSE06's by our DFT code.", "As the Fermi level rises through the gap, the defect's charge goes from +1 to 0. (+1/0) lies 0.18 eV above the valence-band top and 1.55 eV below the conduction-band bottom. No negative state was found to be stable in the gap.", "Counting from the valence-band top, the study from r²SCAN+rVV10's energies, in the same gap, has (+1/0) at 0.26 eV. That study's energy at a charge of +1 isn't plain r²SCAN's, whose self-interaction tends to spread a carrier. The trapped hole's energy is taken from its orbital, as calculated in the same structure without that carrier.", "At a charge of 0, it has 3 La at 2.30 to 2.42 Å, where S had 5 La at 2.88 to 3.15 Å (of which 2 La are now 4.03 to 4.12 Å away), and lies 0.9 Å off the site. At a charge of +1, with one unpaired electron and 80% of the atoms' spin on two S, it has 3 La at 2.29 to 2.46 Å, where S had 5 La at 2.88 to 3.15 Å (of which 2 La are now 4.18 Å away), and lies 1.1 Å off the site.", "Much of the conduction-band bottom lies on La, whose 4f levels r²SCAN+rVV10 misplaces, so the defect's levels are less sure than usual.", "The remaining notes are on the crystal's structure and ground state.", "Learned potentials relaxed some other structures of this formula and put them higher, and DFT didn't calculate them, so one may still be lower."]}, "run_times": {"this_property": ["Our DFT code, r²SCAN single point, 2 runs (20 atoms): 29 s (24 k-points) and 52 s (80 k-points) on 4 vCPUs (AMD EPYC).", "Our DFT code, r²SCAN single point with band energies (20 atoms, 24 k-points, bands at 44 k-points): 15 s on 16 vCPUs (AMD EPYC).", "Our DFT code, r²SCAN single point with band energies (20 atoms, 24 k-points, bands at 4 k-points): 21 s on 4 vCPUs (AMD EPYC).", "Our DFT code, HSE06 single point with band energies (20 atoms, 30 k-points, bands at 1 k-point): 2.1 min on 32 vCPUs (AMD EPYC).", "Our DFT code, r²SCAN single point with band energies (20 atoms, 40 k-points, bands at 4 k-points): 22 s on 4 vCPUs (AMD EPYC).", "Our DFT code, r²SCAN DFPT Γ-point phonons, permittivity and Born charges with their ground state (20 atoms, 40 k-points, further k-points of its own for the field's response): 1.7 min on 16 vCPUs (AMD EPYC).", "pydefect, finite-size charge corrections, 17 runs: 2 to 5 s each on 4 vCPUs, summing to 44 s.", "Its runs, timed or not, include those on the perfect crystal, and the semilocal search for the defect's structures."]}}